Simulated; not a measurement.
{"formula": "CaMg3(CO3)4", "space_group": "R32", "property": "point defect", "of": {"defect": "interstitial Ca"}, "method": {"name": "HSE06 supercell at one k-point, with the atoms held where r²SCAN left them after a search in PBEsol, and corrected for its size", "program": "VASP 6.6.1, with our DFT code for the band gap and the permittivities, and pydefect 0.10.1 for the correction", "known_error": "This sort of defect wasn't checked systematically, but donors' levels deeper than 0.1 eV were 0.3 eV from measured ones on average, and anion vacancies' 0.5 eV."}, "notes": ["Charges from +2 to −4 were calculated, in a supercell of 80 atoms whose images lie 9.5 Å apart. There, at one mean-value k-point, away from Γ, VASP relaxed 15 defect structures with PBEsol, and then, with r²SCAN, the best at each charge that the defect held. A relaxation stops, often at its first step in the second functional, once it is predicted to gain under 4 meV more in the first or 8 meV in the second, and that gain is counted. One that runs out of steps may have up to 50 meV left. The size correction (after Kumagai and Oba) uses a static permittivity of 7.8 to 8.5 by axis.", "A charge more negative than 0 would be unusual for this defect, and isn't counted.", "Only its likeliest places were calculated, so a lower one may have been missed. Only the nearest neighbours are listed, so longer bonds may be left out.", "The remaining notes are on the crystal's structure and ground state.", "The gap in r²SCAN is typically 20 to 30% too narrow, by our tests."], "caution": "Some of these results are doubtful; see the notes after them.", "values": {"host_band_gap_eV": 7.04, "stable_charges": [2, 1, 0], "further_charges_may_be_stable": true, "transition_levels": [{"charges": "+2/+1", "above_valence_band_eV": 4.2, "below_conduction_band_eV": 2.84}, {"charges": "+1/0", "above_valence_band_eV": 5.02, "below_conduction_band_eV": 2.02}]}, "structure": {"cell": {"a": 9.507, "c": 7.773}, "sites": [["Ca", "3a", 0, 0, 0], ["Mg", "9d", 0.5438, 0, 0], ["C", "3b", 0, 0, 0.5], ["C", "9e", 0.4553, 0, 0.5], ["O", "9e", 0.5909, 0, 0.5], ["O", "9e", 0.8649, 0, 0.5], ["O", "18f", 0.0106, 0.2088, 0.1826]], "relaxed_in": "r²SCAN", "starting_structure": "a measured one from the Crystallography Open Database"}, "ground_state": {"method": "r²SCAN", "program": "our DFT code", "energy_above_hull_meV_per_atom": 5, "magnetic_order": "none"}, "notes_on_the_results": {"notes": ["VASP then ran HSE06 on seven of the defect's structures and on the perfect cell, with the atoms held. Those are the states that were stable in r²SCAN or might become so, and the hybrid hasn't tested any other charge. The valence-band top is the perfect cell's highest level, moved by r²SCAN's step from its k-point to the true top, and the gap of 7.0 eV is HSE06's by our DFT code.", "The study in r²SCAN has these doubts. At a charge of −1, but for the move of the conduction-band bottom to HSE06's, electrons are bound hardly more deeply than in the perfect crystal, if at all, and may lie on the host. So that charge isn't counted. Whether a charge more negative than 0 is stable isn't known, since that turns on an energy that this method can't give. The hybrid ran only on its structures, so a level beside a charge of −1 isn't settled here either.", "As the Fermi level rises through the gap, the defect's charge seems to go from +2 to +1, then 0, then −1, then −2, then −4. (+2/+1) lies 4.20 eV above the valence-band top and 2.84 eV below the conduction-band bottom. (+1/0) lies 5.02 eV above the valence-band top and 2.02 eV below the conduction-band bottom. (0/−1) isn't settled, and came out 5.90 eV above the valence-band top and 1.13 eV below the conduction-band bottom. (−1/−2) isn't settled, and came out 6.12 eV above the valence-band top and 0.91 eV below the conduction-band bottom. (−2/−4) isn't settled, and came out 6.37 eV above the valence-band top and 0.66 eV below the conduction-band bottom. It takes more than one electron at once, but there the charge −3 lies 0.06 eV higher, so near that a negative U isn't shown.", "Counting from the valence-band top, the study from r²SCAN's energies, in the same gap, has (+2/+1) at 4.00 eV; (+1/0) at 4.91 eV; (0/−1) at 5.73 eV; (−1/−2) at 5.99 eV; (−2/−3) at 6.26 eV; (−3/−4) at 6.29 eV. Not all of that study's levels are settled.", "At a charge of +2, it has 6 O at 2.12 to 2.40 Å and 3 C at 2.40 to 2.55 Å. At a charge of +1, with one unpaired electron and 62% of the atoms' spin on one C, it has 8 O at 2.18 to 2.50 Å and 2 C at 2.29 to 2.57 Å. At a charge of 0, it has 7 O at 2.11 to 2.56 Å and 1 C at 2.33 Å, and one C atom has moved 0.7 Å away from it. At a charge of −1, with one unpaired electron and 60% of the atoms' spin on one C, it has 7 O at 2.10 to 2.50 Å and 1 C at 2.31 Å. At a charge of −2, it has 7 O at 2.12 to 2.58 Å and 1 C at 2.38 Å.", "At a charge of −1 or −2 or −4 the defect has more electrons than its kind usually holds. The extra electrons may be trapped on the host's atoms beside it, and no run shows whether they would be lower if trapped far away.", "HSE06 often makes so wide a gap too narrow, by a few tenths of an eV or, in the widest, by over 2 eV, so levels may lie further from one edge or both than is given, and one just inside the true gap may be missed."]}, "run_times": {"this_property": ["Our DFT code, r²SCAN single point (20 atoms, 54 k-points): 12 s on 4 vCPUs (AMD EPYC).", "Our DFT code, HSE06 single point with band energies (20 atoms, 3×3×3 k-mesh, bands at 4 k-points): 36 s on 16 vCPUs (AMD EPYC).", "Our DFT code, r²SCAN single point with band energies (20 atoms, 100 k-points, bands at 4 k-points): 14 s on 4 vCPUs (AMD EPYC).", "Our DFT code, r²SCAN DFPT Γ-point phonons, permittivity and Born charges with their ground state (20 atoms, 54 k-points, further k-points of its own for the field's response): 31 s on 16 vCPUs (AMD EPYC).", "pydefect, finite-size charge corrections, 25 runs: 2 to 3 s each on 4 vCPUs, summing to 63 s.", "Its runs, timed or not, include those on the perfect crystal, and the semilocal search for the defect's structures."]}}